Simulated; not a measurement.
{"formula": "C10H10Cu2O12", "space_group": "P2_1/c", "property": "orbital make-up of the electronic states", "method": {"name": "r²SCAN+rVV10, with Löwdin's projections of the states", "program": "our DFT code", "known_error": "In our tests on 61 crystals, our DFT code and VASP agreed within 0.05 eV on a centre and 1 point on a share nine times in ten, but another choice of orbitals often changes a share by 10 to 60% of itself, and typically moves a centre by 0.1 eV, or by 0.3 for an early metal's d and 0.7 for a metal's p."}, "notes": ["Our DFT code projects the states on free atoms' orbitals, made orthogonal by Löwdin's method, and our own script averages over energy, so counts and shares are approximate.", "A shell's centre is the mean energy of the middle 80% of its filled states, over all its element's atoms, and its marks are the means around their 10% and 90% points. Its count includes its share of the bonds, so a formally empty shell has one too.", "What a shell has below the lowest energy that is counted, as in the 2s bands of N, O and F, is left out, so its count can be short.", "Energies are from the valence-band top, and states are counted down to −12 eV. A shell may have gaps between its marks, so its centre is a mean and needn't be a level. Weight in a distant band can pull a mark far out, and the centre too.", "The shares of the highest filled and the lowest empty state are means over any states that are degenerate with them. Those within 0.3 eV can differ, since a flatter band nearby can outweigh that state.", "The rest of the states lies in shells that aren't named, such as most elements' outer s, or in no orbital, as between the atoms. Most metals' empty p shells aren't projected on, so their neighbours' counts and shares take in part of that weight.", "The remaining notes are on the crystal's structure and ground state.", "r²SCAN binds monovalent Cu in oxides too weakly against divalent Cu and the metal, by about 0.1 eV for each Cu atom in our test against measurement. So it makes Cu₂O unstable against CuO and Cu, though the real one is stable.", "Without a U, the gap in r²SCAN+rVV10 of a compound with moments on an open d shell can be several times too narrow.", "r²SCAN+rVV10 can choose the wrong magnetic order, or give one to a crystal that really has none."], "caution": "The crystal's structure or ground state is in some doubt; see the notes after the results.", "structure": {"cell": {"a": 5.084, "b": 16.351, "c": 8.766, "beta": 115.3}, "sites": [["Cu", "4e", 0.027, 0.1672, 0.3709], ["H", "4e", 0.0649, 0.093, 0.6334], ["H", "4e", -0.0274, 0.69, 0.8505], ["H", "4e", 0.3753, 0.0531, 0.5529], ["H", "4e", 0.3882, 0.602, 0.636], ["H", "4e", 0.4127, 0.613, 0.9839], ["C", "4e", 0.0612, 0.083, 0.0315], ["C", "4e", 0.1042, 0.1732, 0.0563], ["C", "4e", 0.2164, 0.5573, 0.5779], ["C", "4e", 0.2811, 0.0253, 0.1097], ["C", "4e", 0.4148, 0.5507, 0.2771], ["O", "4e", 0.1134, 0.2128, 0.9367], ["O", "4e", 0.0451, 0.6419, 0.926], ["O", "4e", 0.1044, 0.2074, 0.1865], ["O", "4e", 0.2365, 0.499, 0.1841], ["O", "4e", 0.3896, 0.0909, 0.47], ["O", "4e", 0.3571, 0.6257, 0.2839]], "relaxed_in": "r²SCAN+rVV10", "starting_structure": "a measured one from the Crystallography Open Database"}, "values": {"filled_shells": {"Cu 3d": {"electrons_per_atom": 9.2, "centre_eV": -1.8, "lower_mark_eV": -4.4, "upper_mark_eV": -0.2}, "H 1s": {"electrons_per_atom": 0.4, "centre_eV": -7.37, "lower_mark_eV": -9.5, "upper_mark_eV": -4.0}, "C 2p": {"electrons_per_atom": 2.3, "centre_eV": -5.27, "lower_mark_eV": -9.6, "upper_mark_eV": -1.2}, "O 2p": {"electrons_per_atom": 4.8, "centre_eV": -4.16, "lower_mark_eV": -8.3, "upper_mark_eV": -1.0}}, "shares_within_0.3_eV_of_the_valence_band_top_percent": {"Cu 3d": 62, "O 2p": 29, "C 2p": 6, "the rest": 3}, "shares_within_0.3_eV_of_the_conduction_band_bottom_percent": {"Cu 3d": 67, "O 2p": 26, "C 2p": 2, "the rest": 5}, "shares_of_the_highest_filled_state_percent": {"Cu 3d": 66, "O 2p": 30, "C 2p": 1, "the rest": 3}, "shares_of_the_lowest_empty_state_percent": {"Cu 3d": 69, "O 2p": 23, "C 2p": 2, "H 1s": 1, "the rest": 6}}, "ground_state": {"method": "r²SCAN+rVV10", "program": "our DFT code", "energy_above_hull_meV_per_atom": 126, "magnetic_order": "antiferromagnetic", "kind_of_order_is_decided_in_this_method": false}, "notes_on_the_results": {"notes": ["The remaining notes are on the crystal's structure and ground state.", "The magnetic order is undecided, since the lowest states are too close to rank with confidence."]}, "run_times": {"this_property": ["Our DFT code, r²SCAN+rVV10 single point with density of states (68 atoms, 60 k-points, 308-point k-mesh for the density of states, spin-polarised): 19 min on 16 vCPUs (AMD EPYC)."]}}